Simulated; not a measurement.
{"formula": "TiZn12", "space_group": "I4/mmm", "property": "magnetic moments under pressure", "method": {"name": "r²SCAN, from cells of slightly less and more volume with the shape and atoms relaxed, at 0 K", "program": "dft", "known_error": "In our tests of r²SCAN on three strongly magnetic metals, the net moment's fall with pressure was within 12% of the measured one in two of them, but three times too small in YFe₂, and in 29 crystals whose d ln m/d ln V was 1 or more, another meta-GGA found no magnetic order in half, and typically differed by a factor of two in the rest."}, "notes": ["The remaining notes are on the crystal's structure and ground state.", "r²SCAN can give a metal moments that are too large, or that the real one lacks, and can choose the wrong order."], "values": {"log_moment_slope_with_log_volume": 2.57, "hydrostatic_bulk_modulus_GPa": 101}, "structure": {"cell": {"a": 8.57, "c": 5.083}, "sites": [["Ti", "2a", 0, 0, 0], ["Zn", "8f", 0.25, 0.25, 0.25], ["Zn", "8i", 0.3495, 0, 0], ["Zn", "8j", 0.2892, 0.5, 0]], "relaxed_in": "r²SCAN", "starting_structure": "a guess, made by putting other elements into another crystal's structure, and relaxing or resizing it with learned potentials"}, "ground_state": {"method": "r²SCAN", "program": "dft", "energy_above_hull_meV_per_atom": 20, "magnetic_order": "antiferromagnetic"}, "notes_on_the_results": {"notes": ["With 2% less and more volume (steps of 0.02 in ln V), and the shape and atoms relaxed, in the same magnetic order, the pressure changes by +2.12 and −1.92 GPa, which is a bulk modulus of 101 GPa. Each 1% of volume changes a by 0.31% and c by 0.38%.", "The integral of the spin density's size, which is 0.11 μB per atom, changes by −5.11% when squeezed and by +5.17% when stretched, so d ln m/d ln V is 2.57."]}, "run_times": {"this_property": ["r²SCAN relaxation in a fixed cell, 7 runs (26 atoms, 250 k-points, spin-polarised): from 31 s (3 steps) to 56 s (1 step) on 16 vCPUs, summing to 5.0 min."]}}